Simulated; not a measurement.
{"formula": "BaCaZnSe3", "space_group": "Cmcm", "property": "phonon spectrum", "method": {"name": "harmonic phonons by finite displacements in r²SCAN+rVV10", "program": "Our DFT code for the forces and phonopy 4.13 for the interpolation, with our own scripts for the force constants and sums", "known_error": "In our tests of r²SCAN, 11 of 136 crystals with a measured structure had an imaginary mode, and in 7 crystals whose lowest mode was at 20i to 73i cm⁻¹, VASP's lay within 9 cm⁻¹ of it."}, "notes": ["The force constants are from frozen waves at 6 distinct wavevectors, on a superlattice that is at least 8 Å across.", "The LO–TO splitting is from Born charges and ε∞ found by perturbation theory in our DFT code with r²SCAN.", "The optical frequencies at Γ are without the shift of the longitudinal modes.", "The zone's boundary is listed only where a wave doubles the cell.", "The dispersion's lines are in the reciprocal axes of the conventional cell, and run from Γ up to the wave that doubles the primitive cell. A point with * is interpolated, which is least sure for the lowest branches, and can make a real mode imaginary. At ζ = 0 the longitudinal modes have their shift for that direction. On a superlattice under 10 Å across, a low mode with * can be off by half or more, as one was in our test of HfVGe.", "A negative frequency is an imaginary one.", "Wavevectors q are in the reciprocal axes of the conventional cell. After ≡ comes the shortest equivalent one.", "The remaining notes are on the crystal's structure and ground state.", "The gap in r²SCAN+rVV10 is typically 20 to 30% too narrow, by our tests."], "caution": "Some of these results are doubtful; see the notes after them.", "values": {"has_imaginary_modes": true, "most_imaginary_frequency_cm-1": -16, "most_imaginary_at": "q = (1, 0, 0) ≡ (0, 1, 0)", "highest_frequency_cm-1": 260, "optical_frequencies_at_gamma_cm-1": [41, 50, 55, 56, 77, 85, 92, 92, 96, 98, 105, 106, 110, 112, 114, 119, 130, 145, 146, 149, 154, 162, 164, 179, 180, 180, 186, 205, 219, 219, 229, 238, 250], "highest_longitudinal_frequency_at_gamma_cm-1": 260, "frequencies_at_zone_boundary_cm-1": {"q = (1, 0, 0) ≡ (0, 1, 0)": [-16, 41, 48, 51, 66, 69, 69, 74, 74, 77, 78, 80, 95, 103, 103, 110, 116, 117, 120, 129, 147, 147, 158, 161, 161, 173, 179, 180, 180, 187, 202, 215, 225, 233, 247, 255], "q = (0, 0, 1/2)": [18, 18, 35, 35, 48, 48, 75, 75, 87, 87, 93, 93, 105, 105, 106, 106, 116, 116, 123, 123, 145, 145, 145, 145, 163, 163, 179, 179, 193, 193, 213, 213, 230, 230, 255, 255], "q = (1, 0, 1/2) ≡ (0, 1, 1/2)": [33, 33, 59, 59, 67, 67, 70, 70, 71, 71, 82, 82, 93, 93, 107, 107, 116, 116, 129, 129, 147, 147, 148, 148, 167, 167, 180, 180, 191, 191, 204, 204, 241, 241, 244, 244], "q = (1/2, 1/2, 0)": [45, 46, 64, 71, 73, 82, 84, 85, 86, 92, 100, 107, 109, 114, 119, 121, 123, 128, 131, 133, 146, 152, 156, 158, 164, 167, 176, 178, 181, 190, 194, 215, 216, 229, 234, 239], "q = (1/2, 1/2, 1/2)": [46, 46, 66, 66, 78, 78, 86, 86, 94, 94, 103, 103, 111, 111, 117, 117, 125, 125, 134, 134, 144, 144, 158, 158, 166, 166, 177, 177, 188, 188, 198, 198, 232, 232, 234, 234]}, "dispersion_cm-1": {"(ζ, 0, 0)": {"ζ = 0": [0, 0, 0, 41, 50, 55, 56, 77, 85, 92, 93, 96, 102, 105, 107, 111, 112, 114, 119, 130, 145, 149, 154, 161, 162, 164, 179, 180, 186, 205, 219, 219, 229, 229, 238, 250], "ζ = 1/2*": [45, 46, 68, 70, 73, 80, 82, 82, 84, 95, 103, 109, 110, 114, 115, 121, 125, 128, 131, 131, 146, 151, 156, 159, 164, 167, 176, 178, 181, 190, 194, 215, 217, 229, 234, 239], "ζ = 1": [-16, 41, 48, 51, 66, 69, 69, 74, 74, 77, 78, 80, 95, 103, 103, 110, 116, 117, 120, 129, 147, 147, 158, 161, 161, 173, 179, 180, 180, 187, 202, 215, 225, 233, 247, 255]}, "(0, ζ, 0)": {"ζ = 0": [0, 0, 0, 41, 50, 55, 56, 77, 85, 92, 92, 96, 98, 107, 108, 112, 114, 119, 130, 133, 145, 146, 149, 156, 162, 164, 179, 180, 180, 187, 205, 219, 229, 238, 240, 256], "ζ = 1/2*": [-4, 31, 40, 43, 48, 59, 59, 77, 81, 82, 87, 93, 100, 102, 110, 111, 115, 119, 121, 130, 146, 147, 156, 157, 162, 169, 179, 180, 180, 187, 203, 218, 226, 236, 243, 255], "ζ = 1": [-16, 41, 48, 51, 66, 69, 69, 74, 74, 77, 78, 80, 95, 103, 103, 110, 116, 117, 120, 129, 147, 147, 158, 161, 161, 173, 179, 180, 180, 187, 202, 215, 225, 233, 247, 255]}, "(0, 0, ζ)": {"ζ = 0": [0, 0, 0, 48, 50, 55, 56, 77, 85, 92, 92, 98, 102, 105, 107, 111, 112, 114, 119, 130, 145, 146, 149, 154, 162, 164, 179, 180, 186, 195, 205, 219, 229, 232, 250, 260], "ζ = 1/4*": [6, 18, 23, 42, 48, 51, 63, 81, 83, 91, 93, 96, 103, 105, 106, 109, 113, 116, 119, 129, 145, 146, 147, 148, 163, 164, 179, 180, 189, 195, 207, 218, 229, 232, 251, 259], "ζ = 1/2": [18, 18, 35, 35, 48, 48, 75, 75, 87, 87, 93, 93, 105, 105, 106, 106, 116, 116, 123, 123, 145, 145, 145, 145, 163, 163, 179, 179, 193, 193, 213, 213, 230, 230, 255, 255]}}, "density_of_states": {"bin_width_cm-1": 20, "percent_of_modes": [0, 2, 7, 11, 11, 14, 10, 10, 9, 8, 5, 9, 2], "percent_imaginary": "<0.1"}, "mean_frequency_cm-1": null, "zero_point_energy_meV_per_atom": null, "vibrational_entropy_J_per_K_mol_atoms": null, "isochoric_heat_capacity_J_per_K_mol_atoms": null}, "structure": {"cell": {"a": 4.223, "b": 14.039, "c": 10.925}, "sites": [["Ba", "4c", 0, 0.2533, 0.25], ["Ca", "4a", 0, 0, 0], ["Zn", "4c", 0, 0.5368, 0.25], ["Se", "4c", 0, 0.9331, 0.25], ["Se", "8f", 0, 0.3629, 0.5689]], "relaxed_in": "r²SCAN+rVV10", "starting_structure": "a calculated one from the Open Quantum Materials Database"}, "ground_state": {"method": "r²SCAN+rVV10", "program": "our DFT code", "energy_above_hull_meV_per_atom": 16, "magnetic_order": "none"}, "notes_on_the_results": {"notes": ["There are imaginary modes at 1 of the 6 wavevectors that were calculated. The lowest calculated mode is 16i cm⁻¹ at the zone-boundary point q = (1, 0, 0) ≡ (0, 1, 0). It has 45% of its kinetic energy on Ba and 42% on Se, and moves the atoms mostly along c. Ba moves furthest. So the crystal would probably distort at 0 K, unless zero-point motion prevents it. Heat can make such a structure stable, which harmonic phonons can't show.", "The sums over the modes don't count as values, since they need every mode to be real. With every imaginary mode taken as a real one of the same size, the sums over the zone give a mean frequency of 134 cm⁻¹, a zero-point energy of 24.8 meV per atom, and at 298 K an entropy of 39.3 and a heat capacity of 24.0 J/(K·mol of atoms)."]}, "run_times": {"this_property": ["Our DFT code, r²SCAN+rVV10 single point (12 atoms, 96 k-points): 23 s on 4 vCPUs (AMD EPYC).", "Our DFT code, r²SCAN+rVV10 single point, 55 runs: from 14 s (12 atoms, 96 k-points) to 39 s (24 atoms, 48 k-points) on 16 vCPUs (AMD EPYC), summing to 25 min.", "Our DFT code, r²SCAN DFPT permittivity and Born charges with their ground state (12 atoms, 81 k-points, further k-points of its own for the field's response): 30 s on 16 vCPUs (AMD EPYC).", "phonopy, phonon spectrum and thermal properties from given force constants (12 atoms): 4 s on 4 vCPUs (Intel Xeon).", "phonopy, phonon density of states from given force constants (12 atoms): 3 s on 4 vCPUs (Intel Xeon).", "phonopy, phonon dispersion from given force constants (12 atoms): 2 s on 4 vCPUs (Intel Xeon).", "Together these used 6.8 vCPU-hours."]}}